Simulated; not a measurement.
{"formula": "K2AgPS4", "space_group": "P-1", "property": "band gap under pressure", "method": {"name": "r²SCAN+rVV10, from cells of slightly less and more volume with the shape and atoms relaxed, at 0 K", "program": "dft", "known_error": "In our tests of r²SCAN on nine mostly stiff crystals without moments, the gap's dE/d ln V was on average 1.0 eV from the measured one and its dE/dP 7 meV per GPa, though a soft crystal's error per GPa can be many times that."}, "notes": ["The remaining notes are on the crystal's structure and ground state.", "r²SCAN+rVV10 puts Cu's and Ag's filled d levels too high, so such a compound's gap is typically 0.6 to 1.1 eV too narrow, and can close."], "caution": "Some of these results are doubtful; see the notes after them.", "structure": {"cell": {"a": 6.52, "b": 6.721, "c": 10.601, "alpha": 95.51, "beta": 106.7, "gamma": 112.8}, "sites": [["K", "2i", 0.0606, 0.0294, 0.3054], ["K", "2i", 0.3578, 0.7266, 0.1034], ["Ag", "2i", 0.2921, 0.6024, 0.4113], ["P", "2i", 0.3658, 0.6476, 0.7402], ["S", "2i", 0.0676, 0.5703, 0.7937], ["S", "2i", 0.3276, 0.36, 0.6266], ["S", "2i", 0.3373, 0.2208, 0.0908], ["S", "2i", 0.3851, 0.8781, 0.6244]], "relaxed_in": "r²SCAN+rVV10", "starting_structure": "a guess, made by putting other elements into another crystal's structure, and relaxing or resizing it with learned potentials"}, "values": {"gap_slope_with_pressure_meV_per_GPa": -63.4, "gap_slope_with_log_volume_eV": 1.45, "least_direct_gap_slope_with_log_volume_eV": null, "hydrostatic_bulk_modulus_GPa": 22.9}, "ground_state": {"method": "r²SCAN+rVV10", "program": "dft", "energy_above_hull_meV_per_atom": 9, "band_gap_eV": 2.64, "magnetic_order": "none"}, "notes_on_the_results": {"notes": ["With 2% less and more volume (steps of 0.02 in ln V), and the shape and atoms relaxed, the pressure changes by +0.48 and −0.43 GPa, which is a bulk modulus of 22.9 GPa. Each 1% of volume changes a by 0.27%, b by 0.31% and c by 0.33%, and the angles too.", "The r²SCAN+rVV10 gap changes by −27 meV when squeezed and by +31 meV when stretched, so dE/d ln V is 1.45 eV and dE/dP is −63.4 meV per GPa.", "The least direct gap changes by −14 meV when squeezed and by +3 meV when stretched. Those make no single slope. The squeezed side alone gives a dE/d ln V of 0.69 eV and the stretched side 0.16, and neither counts as a result."]}, "run_times": {"this_property": ["r²SCAN+rVV10 relaxation in a fixed cell, 11 runs (16 atoms, 112 k-points): from 14 s (3 steps) to 2.5 min (7 steps) on 16 vCPUs, summing to 6.2 min.", "r²SCAN+rVV10 single point with band energies, 3 runs (16 atoms): from 6 s (32 k-points, bands at 77 k-points) to 38 s (24 k-points, bands at 76 k-points) on 16 vCPUs, summing to 51 s.", "Together these used 1.9 vCPU-hours."]}}